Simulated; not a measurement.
{"formula": "LaMgON", "space_group": "Pca2_1", "property": "dielectric response", "method": {"name": "r²SCAN perturbation theory, at 0 K", "program": "dft", "known_error": "In our tests against measurements, in r²SCAN, electronic permittivities of main-group and closed-shell compounds were typically 4% too high (65 crystals), and static ones from 20 to 40 were 16% off (20, mostly measured at room temperature)."}, "notes": ["The indices and the reflectance, at normal incidence, hold well below the gap and above the vibrations, and the polarisability is by Clausius and Mossotti's relation. A single permittivity is a mean over directions, and the single index and the reflectance follow from the mean electronic permittivity. The principal indices are listed lowest first, and the birefringence is their spread.", "Tensors have x along a and y in the plane of a and b, and a Born tensor is that of the atom at its site's listed position, with a row for each direction of the field.", "The listed frequencies are harmonic, at Γ and transverse, with each degenerate set given once. Stability away from Γ wasn't calculated.", "The static permittivity is for a cell that keeps its shape, so it leaves out any part from a piezoelectric strain.", "The remaining notes are on the crystal's structure and ground state.", "The gap in r²SCAN is typically 20 to 30% too narrow, by our tests."], "caution": "Some of these results are doubtful; see the notes after them.", "values": {"static_permittivity": 21.4, "electronic_permittivity": 5.25, "ionic_permittivity": 16.2, "refractive_index": 2.29, "principal_refractive_indices": [2.166, 2.34, 2.366], "birefringence": 0.199, "reflectance_below_the_gap": 0.154, "electronic_polarisability_Å3_per_formula_unit": 8.8, "static_permittivity_tensor": [[22.0, 0, 0], [0, 12.6, 0], [0, 0, 29.7]], "electronic_permittivity_tensor": [[5.6, 0, 0], [0, 4.69, 0], [0, 0, 5.48]], "born_charges_e": [{"site": "La", "mean": 3.66, "tensor": [[3.82, 0.06, 0.05], [-0.21, 3.25, -0.18], [0, -0.17, 3.9]]}, {"site": "Mg", "mean": 1.96, "tensor": [[1.74, -0.12, -0.07], [0.13, 2.39, 0.11], [0, -0.04, 1.74]]}, {"site": "O", "mean": -2.33, "tensor": [[-1.92, 0.19, 0.01], [0.14, -3.16, -0.13], [-0.01, -0.09, -1.91]]}, {"site": "N", "mean": -3.28, "tensor": [[-3.64, -0.38, 0], [-0.12, -2.48, 0.05], [-0.11, 0.1, -3.74]]}], "infrared_active_frequencies_cm-1": [98, 110, 112, 141, 143, 158, 160, 165, 202, 216, 225, 235, 241, 280, 291, 300, 300, 320, 327, 374, 376, 391, 422, 432, 469, 470, 506, 515, 532, 533, 540, 542, 586], "permittivity_that_each_adds": [0.42, 0.04, 0.43, 2.97, 0.16, 0.01, 0.86, 0.68, 0.03, 0.85, 2.42, 1.89, 0.57, 0.14, 0.48, 1.06, 0.47, 0.15, 0.15, 0.37, 0.19, 0.22, 0.61, 0.01, 0.05, 0.45, 0.23, 0.01, 0.15, 0.0, 0.03, 0.03, 0.07], "other_optical_frequencies_cm-1": [107, 118, 120, 206, 270, 278, 325, 364, 403, 451, 536, 546], "highest_polar_longitudinal_frequency_cm-1": 658}, "structure": {"cell": {"a": 5.748, "b": 8.114, "c": 5.39}, "sites": [["La", "4a", 0.0286, 0.1527, 0], ["Mg", "4a", 0.0659, 0.6023, 0.0156], ["O", "4a", 0.1163, 0.5799, 0.3775], ["N", "4a", 0.0457, 0.1484, 0.473]], "relaxed_in": "r²SCAN", "starting_structure": "a calculated one from the Open Quantum Materials Database"}, "ground_state": {"method": "r²SCAN", "program": "dft", "energy_above_hull_meV_per_atom": 87, "magnetic_order": "none"}, "notes_on_the_results": {"notes": ["The k-mesh may be coarse for the vibrations. It wasn't refined further, since a small error in their forces would change the static permittivity by under 4%.", "Of the 16.2 that the ions add to the mean permittivity, 2.97 comes from the vibration at 141 cm⁻¹ (kinetic energy 41% La, 29% Mg and 21% O), 2.42 from that at 225 cm⁻¹ (72% N and 12% O) and 1.89 from that at 235 cm⁻¹ (71% N, 17% Mg and 10% O). The lowest vibration that adds 0.1 or more is at 98 cm⁻¹ (76% La, 11% Mg and 10% O), and adds 0.42. The polar vibrations' mean frequency, weighted by what each adds and taken over inverse squares, is 190 cm⁻¹.", "The lowest optical vibration's kinetic energy is 76% La, 11% Mg and 10% O, and the highest one's 56% O, 22% Mg and 21% N."]}, "run_times": {"this_property": ["r²SCAN DFPT Γ-point phonons, permittivity and Born charges with their ground state (16 atoms, 72 k-points, further k-points of its own for the field's response): 1.7 min on 16 vCPUs (Intel Xeon)."]}}